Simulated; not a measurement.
{"formula": "Ge5AsTe4", "space_group": "I4/mmm", "property": "optical response and colour of a metal", "method": {"name": "r²SCAN+rVV10", "program": "dft", "known_error": "In our tests on 21 metals, its reflectance near 633 nm missed the measured one by 4 percentage points in the median, but by 19 to 28 in copper, TiN and AuAl₂, and in an earlier test by 38 in VN."}, "notes": ["The spectrum is that of independent particles, without local fields or spin–orbit coupling. The free electrons' damping isn't calculated, but taken as 0.1 eV. The transitions between bands are smeared by 0.1 eV, and their lifetimes, which would smooth peaks and dips, are left out.", "A reflectance is a flat surface's at normal incidence, and the colour is that of its mirror reflection in daylight. They and ε are means over polarisations. The film is free-standing and has that mean ε, and the sunlight is AM1.5G. The sphere is far smaller than the wavelength, and a value for a range is a mean over photon energy.", "The lowest plasmon is taken as the first energy at which ε₁ rises through zero with an ε₂ under 2, or under 5 if that zero is sharp. The strongest peak of energy loss can lie far higher."], "values": {"unscreened_plasma_energy_of_free_electrons_eV": 4.84, "least_unscreened_plasma_energy_over_polarisations_eV": 2.33, "polarisation_of_plasmon_and_onset": "across c", "lowest_plasmon_eV": 5.69, "interband_onset_eV": null, "reflectance_percent": {"450 nm": 79, "550 nm": 78, "633 nm": 80, "650 nm": 81}, "permittivity_at_633_nm": {"ε1": -34, "ε2": 40}, "interband_ε2": {"0.5 eV": 17, "0.75 eV": 17, "1 eV": 49, "1.25 eV": 96, "1.5 eV": 82, "2 eV": 37, "3 eV": 13, "5 eV": 2.0}, "plasmonic_quality_−ε1/ε2_at_633_nm": 0.85, "colour_CIELAB": {"L*": 91, "a*": 2, "b*": -1, "C*": 2}, "sunlight_absorbed_by_an_opaque_piece_percent": 25, "daylight_through_a_10_nm_film_percent": 9, "width_of_hyperbolic_range_eV": 0.09, "absorption_of_a_small_sphere_in_water_um2_per_um3": {"400 to 700 nm": 6.2, "700 to 1350 nm": 1.2}, "mean_interband_ε2_from_800_to_2500_nm": 54}, "structure": {"cell": {"a": 4.096, "c": 29.523}, "sites": [["Ge", "2a", 0, 0, 0], ["Ge", "4e", 0, 0, 0.2038], ["Ge", "4e", 0, 0, 0.4121], ["As", "2b", 0, 0, 0.5], ["Te", "4e", 0, 0, 0.0991], ["Te", "4e", 0, 0, 0.3009]], "relaxed_in": "r²SCAN+rVV10", "starting_structure": "a calculated one from the Alexandria database"}, "ground_state": {"method": "r²SCAN+rVV10", "program": "dft", "energy_above_hull_meV_per_atom": 113, "magnetic_order": "none"}, "notes_on_the_results": {"notes": ["The free electrons' plasma energy is 4.84 eV (5.7 across c and 2.3 along c). The plasmon is given for light polarised across c, where the crystal conducts best. That polarisation's ε₁ first rises through zero at 0.72 eV, but with an ε₂ of 25 that is too damped to count as a plasmon. The lowest zero that is sharp, or has little loss, is the plasmon at 5.69 eV. By axis, the lowest plasmons are: 5.69 eV (a zero at 0.72 eV is too damped) across c and none under 8 eV (a zero at 0.45 eV is too damped) along c.", "Up to 8 eV, the mean ε₂ of the transitions between bands has local peaks of 102 at 1.3 eV and 7.1 at 6.3 eV. For light polarised across c, the ε₂ of the transitions between bands is already over 1 at 0.3 eV, the lowest energy that is looked at, so no onset is given. A clear window, in which it stays under 1 just above the plasmon, is looked for only where the plasmon lies under 5 eV.", "At 633 nm, depending on the polarisation, it reflects 82% across c and 78% along c, a contrast of 4 points.", "The absorption of a small sphere of it in water has no strong, clear peak between 0.5 and 5 eV, but rises to 275 μm² per μm³ by 5 eV. The sphere's plasmon needs ε₁ near −3.5 and a small ε₂.", "From 0.56 eV to 0.65 eV the crystal is hyperbolic: ε₁ is negative for one polarisation and positive for another, and in both larger in size than ε₂. The loss matters least at 0.60 eV, where ε is −47 + 24i across c and 23 + 13i along c. Its lower end is set by the positive ε₁, and just beyond it ε is 16 + 16i along c. Its upper end is set by the negative ε₁, and just beyond it ε is −20 + 23i across c."]}, "run_times": {"this_property": ["r²SCAN+rVV10 single point with independent-particle optics (10 atoms, 256 k-points, 69 empty bands): 28 min on 4 vCPUs (Intel Xeon 6975P-C)."]}}